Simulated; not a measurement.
{"formula": "ScHfSi4", "space_group": "Amm2", "property": "orbital make-up of the electronic states", "method": {"name": "r²SCAN, with Löwdin's projections of the states", "program": "our DFT code", "known_error": "In our tests on 61 crystals, our DFT code and VASP agreed within 0.05 eV on a centre and 1 point on a share nine times in ten, but another choice of orbitals often changes a share by 10 to 60% of itself, and typically moves a centre by 0.1 eV, or by 0.3 for an early metal's d and 0.7 for a metal's p."}, "notes": ["Our DFT code projects the states on free atoms' orbitals, made orthogonal by Löwdin's method, and our own script averages over energy, so counts and shares are approximate.", "A shell's centre is the mean energy of the middle 80% of its filled states, over all its element's atoms, and its marks are the means around their 10% and 90% points. Its count includes its share of the bonds, so a formally empty shell has one too.", "Energies are from the Fermi level, and states are counted down to −17 eV. A shell may have gaps between its marks, so its centre is a mean and needn't be a level. Weight in a distant band can pull a mark far out, and the centre too.", "Densities of states are of both spins, and are converged to about 5%, except beside narrow peaks and in dips. Those at the Fermi level are averaged over about 0.1 eV, so beside a steep edge they take in its tail.", "The rest of the states lies in shells that aren't named, such as most elements' outer s, or in no orbital, as between the atoms. Most metals' empty p shells aren't projected on, so their neighbours' counts and shares take in part of that weight.", "The d shell of Sc is wide enough to take in part of the neighbours' states, so its weight in the filled states and at the Fermi level can be too high.", "These states are calculated without spin–orbit coupling, which would split Hf 5d."], "structure": {"cell": {"a": 3.647, "b": 3.69, "c": 14.686}, "sites": [["Sc", "2a", 0, 0, 0], ["Hf", "2b", 0.5, 0, 0.2089], ["Si", "2a", 0, 0, 0.3534], ["Si", "2a", 0, 0, 0.6556], ["Si", "2b", 0.5, 0, 0.5527], ["Si", "2b", 0.5, 0, 0.8528]], "relaxed_in": "r²SCAN", "starting_structure": "a calculated one from the Open Quantum Materials Database"}, "values": {"filled_shells": {"Sc 3d": {"electrons_per_atom": 2.1, "centre_eV": -2.21, "lower_mark_eV": -6.8, "upper_mark_eV": -0.5}, "Hf 5d": {"electrons_per_atom": 3.4, "centre_eV": -2.95, "lower_mark_eV": -7.9, "upper_mark_eV": -0.7}, "Si 3p": {"electrons_per_atom": 2.8, "centre_eV": -3.65, "lower_mark_eV": -8.5, "upper_mark_eV": -1.1}}, "states_at_the_fermi_level_per_eV_per_atom": 0.25, "mean_states_per_eV_per_atom_in_ranges_from_the_fermi_level": {"−1.5 to 0 eV": 0.42, "−0.3 to 0 eV": 0.28, "0 to 0.3 eV": 0.22, "0 to 1.5 eV": 0.28}, "shares_at_the_fermi_level_percent": {"Si 3p": 39, "Sc 3d": 27, "Hf 5d": 25, "the rest": 9}, "states_at_the_fermi_level_per_eV_per_atom_of_its_element": {"Sc 3d": 0.4, "Hf 5d": 0.36, "Si 3p": 0.14}}, "ground_state": {"method": "r²SCAN", "program": "our DFT code", "energy_above_hull_meV_per_atom": 22, "magnetic_order": "none"}, "notes_on_the_results": {"notes": ["Within 1.5 eV of the Fermi level the density of states, per eV and atom and averaged over about 0.1 eV, is highest (0.63) at the lower end of that range. Within 1.5 eV of the Fermi level it is lowest (0.11) at +0.60 eV."]}, "run_times": {"this_property": ["Our DFT code, r²SCAN single point with density of states (6 atoms, 10×10×10 k-mesh, 18×18×18 k-mesh for the density of states): 31 s on 16 vCPUs (AMD EPYC)."]}}